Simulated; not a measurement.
{"formula": "TiPtSn", "space_group": "F-43m", "property": "orbital make-up of the electronic states", "method": {"name": "r²SCAN, with Löwdin's projections of the states", "program": "our DFT code", "known_error": "In our tests on 61 crystals, our DFT code and VASP agreed within 0.05 eV on a centre and 1 point on a share nine times in ten, but another choice of orbitals often changes a share by 10 to 60% of itself, and typically moves a centre by 0.1 eV, or by 0.3 for an early metal's d and 0.7 for a metal's p."}, "notes": ["Our DFT code projects the states on free atoms' orbitals, made orthogonal by Löwdin's method, and our own script averages over energy, so counts and shares are approximate.", "A shell's centre is the mean energy of the middle 80% of its filled states, over all its element's atoms, and its marks are the means around their 10% and 90% points. Its count includes its share of the bonds, so a formally empty shell has one too.", "Energies are from the valence-band top, and states are counted down to −12 eV, or −17 for Ti 3d, Sn 5s and Sn 5p. A shell may have gaps between its marks, so its centre is a mean and needn't be a level. Weight in a distant band can pull a mark far out, and the centre too.", "The shares of the highest filled and the lowest empty state are means over any states that are degenerate with them. Those within 0.3 eV can differ, since a flatter band nearby can outweigh that state.", "The rest of the states lies in shells that aren't named, such as most elements' outer s, or in no orbital, as between the atoms. Most metals' empty p shells aren't projected on, so their neighbours' counts and shares take in part of that weight.", "These states are calculated without spin–orbit coupling, which would split Pt 5d and Sn 5p.", "The remaining notes are on the crystal's structure and ground state.", "In an intermetallic compound, boride, carbide or silicide of a transition metal, the gap in r²SCAN can be too wide as well as too narrow.", "With spin–orbit coupling a gap in r²SCAN is usually too narrow, so it needn't be nearer the real one than the gap without."], "structure": {"cell": {"a": 6.188}, "sites": [["Ti", "4a", 0, 0, 0], ["Pt", "4c", 0.25, 0.25, 0.25], ["Sn", "4b", 0.5, 0.5, 0.5]], "relaxed_in": "r²SCAN", "starting_structure": "a measured one from the Crystallography Open Database"}, "values": {"filled_shells": {"Ti 3d": {"electrons_per_atom": 2.8, "centre_eV": -1.69, "lower_mark_eV": -4.9, "upper_mark_eV": -0.3}, "Pt 5d": {"electrons_per_atom": 8.9, "centre_eV": -3.99, "lower_mark_eV": -5.1, "upper_mark_eV": -2.7}, "Sn 5s": {"electrons_per_atom": 1.4, "centre_eV": -7.69, "lower_mark_eV": -9.3, "upper_mark_eV": -2.6}, "Sn 5p": {"electrons_per_atom": 3.1, "centre_eV": -2.88, "lower_mark_eV": -5.5, "upper_mark_eV": -0.6}}, "shares_within_0.3_eV_of_the_valence_band_top_percent": {"Ti 3d": 79, "Sn 5p": 12, "Pt 5d": 2, "the rest": 6}, "shares_within_0.3_eV_of_the_conduction_band_bottom_percent": {"Ti 3d": 78, "Pt 5d": 11, "Sn 5p": 9, "the rest": 2}, "shares_of_the_highest_filled_state_percent": {"Ti 3d": 89, "Sn 5p": 3, "Pt 5d": 1, "the rest": 7}, "shares_of_the_lowest_empty_state_percent": {"Ti 3d": 99, "the rest": 1}}, "ground_state": {"method": "r²SCAN", "program": "our DFT code", "energy_above_hull_meV_per_atom": 0, "magnetic_order": "none"}, "run_times": {"this_property": ["Our DFT code, r²SCAN single point with density of states (3 atoms, 7×7×7 k-mesh, 16×16×16 k-mesh for the density of states): 5 s on 4 vCPUs (AMD EPYC)."]}}